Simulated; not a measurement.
{"formula": "Sr2B2O5", "space_group": "P2_1/c", "property": "Raman spectrum", "method": {"name": "harmonic modes at Γ, from force constants, Born charges and Raman tensors by perturbation theory in r²SCAN, with Placzek's formula for a powder's areas at 532 nm and 300 K, off resonance", "program": "The DFT code, with our own scripts for the modes, their symmetries and their areas", "known_error": "In our tests on 40 insulators, half of 110 measured Raman lines were met within 1.4%, and nine in ten within 7%; the line of largest area was the one that is measured strongest in 8 of 10 crystals (whose spectra we took from memory), and no efficiency was set against a measured one."}, "notes": ["Strongest means of largest area. Widths aren't calculated, and a narrow line may stand taller.", "Only a few kinds of bond are examined in naming a mode's motion, so it may also stretch others.", "The remaining notes are on the crystal's structure and ground state.", "The gap in r²SCAN is typically 20 to 30% too narrow, by our tests."], "caution": "Some of these results are doubtful; see the notes after them.", "values": {"lines_allowed_by_symmetry": 54, "strongest_line_cm-1": 1243, "strongest_line_percent_of_area": 14, "strongest_line_efficiency_1e-9_per_cm_per_sr": 12, "total_efficiency_1e-9_per_cm_per_sr": 81, "lines": [{"frequency_cm-1": 61, "symmetry": "Ag", "area_percent_of_strongest": 30, "kinetic_energy_and_motion": "Sr 71%, O 25%"}, {"frequency_cm-1": 65, "symmetry": "Bg", "area_percent_of_strongest": 8, "kinetic_energy_and_motion": "Sr 79%, O 18%"}, {"frequency_cm-1": 75, "symmetry": "Bg", "area_percent_of_strongest": 2, "kinetic_energy_and_motion": "Sr 59%, O 35%"}, {"frequency_cm-1": 87, "symmetry": "Ag", "area_percent_of_strongest": 4, "kinetic_energy_and_motion": "Sr 72%, O 23%"}, {"frequency_cm-1": 100, "symmetry": "Bg", "area_percent_of_strongest": "<1", "kinetic_energy_and_motion": "Sr 79%, O 19%"}, {"frequency_cm-1": 111, "symmetry": "Ag", "area_percent_of_strongest": 2, "kinetic_energy_and_motion": "Sr 89%"}, {"frequency_cm-1": 119, "symmetry": "Ag", "area_percent_of_strongest": 9, "kinetic_energy_and_motion": "Sr 70%, O 27%"}, {"frequency_cm-1": 119, "symmetry": "Bg", "area_percent_of_strongest": 15, "kinetic_energy_and_motion": "O 52%, Sr 41%"}, {"frequency_cm-1": 124, "symmetry": "Ag", "area_percent_of_strongest": 14, "kinetic_energy_and_motion": "O 57%, Sr 35%"}, {"frequency_cm-1": 130, "symmetry": "Bg", "area_percent_of_strongest": "<1", "kinetic_energy_and_motion": "Sr 68%, O 29%"}, {"frequency_cm-1": 133, "symmetry": "Bg", "area_percent_of_strongest": 11, "kinetic_energy_and_motion": "Sr 47%, O 47%"}, {"frequency_cm-1": 161, "symmetry": "Ag", "area_percent_of_strongest": 8, "kinetic_energy_and_motion": "Sr 63%, O 33%"}, {"frequency_cm-1": 165, "symmetry": "Ag", "area_percent_of_strongest": 17, "kinetic_energy_and_motion": "O 69%, Sr 22%"}, {"frequency_cm-1": 179, "symmetry": "Bg", "area_percent_of_strongest": 8, "kinetic_energy_and_motion": "Sr 57%, O 38%"}, {"frequency_cm-1": 184, "symmetry": "Ag", "area_percent_of_strongest": 6, "kinetic_energy_and_motion": "Sr 78%, O 20%"}, {"frequency_cm-1": 188, "symmetry": "Bg", "area_percent_of_strongest": 2, "kinetic_energy_and_motion": "O 54%, Sr 37%"}, {"frequency_cm-1": 193, "symmetry": "Ag", "area_percent_of_strongest": 17, "kinetic_energy_and_motion": "O 61%, Sr 29%"}, {"frequency_cm-1": 200, "symmetry": "Ag", "area_percent_of_strongest": 7, "kinetic_energy_and_motion": "O 69%, Sr 27%"}, {"frequency_cm-1": 204, "symmetry": "Bg", "area_percent_of_strongest": 44, "kinetic_energy_and_motion": "O 82%; bends B₂O₅ groups"}, {"frequency_cm-1": 207, "symmetry": "Bg", "area_percent_of_strongest": 3, "kinetic_energy_and_motion": "O 63%, Sr 29%"}, {"frequency_cm-1": 215, "symmetry": "Ag", "area_percent_of_strongest": 8, "kinetic_energy_and_motion": "O 80%"}, {"frequency_cm-1": 224, "symmetry": "Bg", "area_percent_of_strongest": 2, "kinetic_energy_and_motion": "O 53%, Sr 41%"}, {"frequency_cm-1": 232, "symmetry": "Ag", "area_percent_of_strongest": 7, "kinetic_energy_and_motion": "O 90%"}, {"frequency_cm-1": 244, "symmetry": "Bg", "area_percent_of_strongest": 25, "kinetic_energy_and_motion": "O 73%, Sr 19%; turns B₂O₅ groups"}, {"frequency_cm-1": 244, "symmetry": "Ag", "area_percent_of_strongest": 12, "kinetic_energy_and_motion": "O 71%, Sr 16%"}, {"frequency_cm-1": 249, "symmetry": "Bg", "area_percent_of_strongest": 22, "kinetic_energy_and_motion": "O 87%"}, {"frequency_cm-1": 259, "symmetry": "Ag", "area_percent_of_strongest": 24, "kinetic_energy_and_motion": "O 90%; bends B₂O₅ groups"}, {"frequency_cm-1": 271, "symmetry": "Bg", "area_percent_of_strongest": 39, "kinetic_energy_and_motion": "O 83%"}, {"frequency_cm-1": 286, "symmetry": "Ag", "area_percent_of_strongest": 26, "kinetic_energy_and_motion": "O 81%"}, {"frequency_cm-1": 302, "symmetry": "Bg", "area_percent_of_strongest": 7, "kinetic_energy_and_motion": "O 78%; shifts B₂O₅ groups"}, {"frequency_cm-1": 435, "symmetry": "Ag", "area_percent_of_strongest": 18, "kinetic_energy_and_motion": "O 90%; bends B₂O₅ groups"}, {"frequency_cm-1": 448, "symmetry": "Bg", "area_percent_of_strongest": 25, "kinetic_energy_and_motion": "O 87%; bends B₂O₅ groups"}, {"frequency_cm-1": 454, "symmetry": "Ag", "area_percent_of_strongest": 19, "kinetic_energy_and_motion": "O 86%; bends B₂O₅ groups"}, {"frequency_cm-1": 470, "symmetry": "Bg", "area_percent_of_strongest": 6, "kinetic_energy_and_motion": "O 85%; bends B₂O₅ groups"}, {"frequency_cm-1": 615, "symmetry": "Ag", "area_percent_of_strongest": 2, "kinetic_energy_and_motion": "O 83%, B 17%; bends B₂O₅ groups"}, {"frequency_cm-1": 616, "symmetry": "Bg", "area_percent_of_strongest": 1, "kinetic_energy_and_motion": "O 81%, B 18%; bends B₂O₅ groups"}, {"frequency_cm-1": 648, "symmetry": "Bg", "area_percent_of_strongest": 3, "kinetic_energy_and_motion": "O 90%; bends B₂O₅ groups"}, {"frequency_cm-1": 650, "symmetry": "Ag", "area_percent_of_strongest": 2, "kinetic_energy_and_motion": "O 89%; bends B₂O₅ groups"}, {"frequency_cm-1": 741, "symmetry": "Ag", "area_percent_of_strongest": 16, "kinetic_energy_and_motion": "B 84%, O 16%; bends B₂O₅ groups"}, {"frequency_cm-1": 742, "symmetry": "Bg", "area_percent_of_strongest": 1, "kinetic_energy_and_motion": "B 84%, O 16%; bends B₂O₅ groups"}, {"frequency_cm-1": 760, "symmetry": "Bg", "area_percent_of_strongest": "<1", "kinetic_energy_and_motion": "B 73%, O 27%; bends B₂O₅ groups"}, {"frequency_cm-1": 760, "symmetry": "Ag", "area_percent_of_strongest": 3, "kinetic_energy_and_motion": "B 73%, O 27%; bends B₂O₅ groups"}, {"frequency_cm-1": 787, "symmetry": "Ag", "area_percent_of_strongest": 90, "kinetic_energy_and_motion": "O 78%, B 22%; stretches B–O symmetrically"}, {"frequency_cm-1": 795, "symmetry": "Bg", "area_percent_of_strongest": "<1", "kinetic_energy_and_motion": "O 79%, B 21%; stretches B–O symmetrically"}, {"frequency_cm-1": 1011, "symmetry": "Bg", "area_percent_of_strongest": "<1", "kinetic_energy_and_motion": "O 96%; stretches B–O"}, {"frequency_cm-1": 1013, "symmetry": "Ag", "area_percent_of_strongest": 2, "kinetic_energy_and_motion": "O 97%; stretches B–O"}, {"frequency_cm-1": 1123, "symmetry": "Bg", "area_percent_of_strongest": "<1", "kinetic_energy_and_motion": "B 57%, O 43%; stretches B–O"}, {"frequency_cm-1": 1130, "symmetry": "Ag", "area_percent_of_strongest": 16, "kinetic_energy_and_motion": "B 58%, O 42%; stretches B–O"}, {"frequency_cm-1": 1243, "symmetry": "Ag", "area_percent_of_strongest": 100, "kinetic_energy_and_motion": "B 66%, O 33%; stretches B–O"}, {"frequency_cm-1": 1245, "symmetry": "Bg", "area_percent_of_strongest": "<1", "kinetic_energy_and_motion": "B 67%, O 33%; stretches B–O"}, {"frequency_cm-1": 1344, "symmetry": "Ag", "area_percent_of_strongest": 5, "kinetic_energy_and_motion": "B 74%, O 26%; stretches B–O antisymmetrically"}, {"frequency_cm-1": 1359, "symmetry": "Ag", "area_percent_of_strongest": 2, "kinetic_energy_and_motion": "B 75%, O 25%; stretches B–O antisymmetrically"}, {"frequency_cm-1": 1363, "symmetry": "Bg", "area_percent_of_strongest": "<1", "kinetic_energy_and_motion": "B 74%, O 26%; stretches B–O antisymmetrically"}, {"frequency_cm-1": 1364, "symmetry": "Bg", "area_percent_of_strongest": 3, "kinetic_energy_and_motion": "B 74%, O 26%; stretches B–O antisymmetrically"}], "optical_modes_by_where_symmetry_allows_them": {"Raman": "27Ag + 27Bg", "infrared": "26Au + 25Bu"}, "mean_electronic_permittivity": 2.73}, "structure": {"cell": {"a": 7.768, "b": 5.337, "c": 11.877, "beta": 92.86}, "sites": [["Sr", "4e", 0.1186, 0.0459, 0.368], ["Sr", "4e", 0.376, 0.5883, 0.1604], ["B", "4e", 0.1602, 0.0451, 0.0837], ["B", "4e", 0.34, 0.5695, 0.4046], ["O", "4e", 0.0989, 0.5963, 0.6682], ["O", "4e", 0.1461, 0.2029, 0.5718], ["O", "4e", 0.2521, 0.6044, 0.5055], ["O", "4e", 0.3568, 0.1542, 0.8534], ["O", "4e", 0.3932, 0.7133, 0.8577]], "relaxed_in": "r²SCAN", "starting_structure": "a measured one from the Crystallography Open Database"}, "ground_state": {"method": "r²SCAN", "program": "dft", "energy_above_hull_meV_per_atom": 3, "magnetic_order": "none"}, "notes_on_the_results": {"notes": ["The line at 787 cm⁻¹ is 90% as strong as the strongest, so a small error could make them change places.", "In the vibration at 1243 cm⁻¹, with the largest move of an atom taken as 0.1 Å, the first-order changes of length include −0.11 to +0.11 Å for B–O (1.35 to 1.44 Å long, and changing most at 1.42) and −0.01 to +0.04 Å for Sr–O (2.43 to 2.74 Å long, and changing most at 2.43).", "For the three strongest lines, the sites with at least 15% of the kinetic energy are: B2 (54%) and O5 (16%) in the Ag line at 1243 cm⁻¹; O4 (20%), O2 (20%) and O3 (15%) in the Ag line at 787 cm⁻¹; O4 (35%), O2 (20%) and O5 (16%) in the Bg line at 204 cm⁻¹. An element's sites are numbered in the structure's order.", "A separate calculation of its harmonic spectrum, by frozen waves, found no imaginary mode at its own wavevectors.", "The remaining notes are on the crystal's structure and ground state.", "Learned potentials relaxed some other structures of this formula and put them higher, and DFT didn't calculate them, so one may still be lower."]}, "run_times": {"this_property": ["r²SCAN DFPT Γ-point phonons, permittivity and Born charges with their ground state (36 atoms, 24 k-points, further k-points of its own for the field's response): 1.9 min on 16 vCPUs (AMD EPYC).", "r²SCAN DFPT Raman tensors and χ⁽²⁾ with their ground state (36 atoms, 12 k-points, 24-point k-mesh for the density and further k-points of its own for the field's response): 1.8 min on 16 vCPUs (AMD EPYC).", "Together these used 59 vCPU-minutes."]}}